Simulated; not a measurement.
{"formula": "Y2ZrNiCu2Al3", "space_group": "Amm2", "property": "Bader charges", "method": {"name": "r²SCAN, with Bader's analysis of the density", "program": "our DFT code", "known_error": "In our tests on over 100 crystals, our DFT code's and VASP's mean charges of an element differed by 0.01 e in the median, and by about 0.3 e at most, in perchlorates, where our DFT code's match a calculation with all the electrons."}, "notes": ["Sites are numbered by element in the order of the structure's list, and are given only where an element's atoms differ by 0.05 e or more.", "A Bader charge is not an oxidation state: in a salt it's usually smaller, and in an alloy it also counts how the atoms share the space.", "Our own script averages the atoms' charges, and gives any maximum of the density on a bond between two like atoms of a non-metal or metalloid to those atoms.", "Electrons between the atoms, as in an electride, count as an atom's unless the density has a maximum there."], "structure": {"cell": {"a": 3.944, "b": 11.993, "c": 6.816}, "sites": [["Y", "4d", 0, 0.2053, 0], ["Zr", "2a", 0, 0, 0.3898], ["Ni", "2a", 0, 0, 0.784], ["Cu", "4e", 0.5, 0.1587, 0.2986], ["Al", "2b", 0.5, 0, 0.0328], ["Al", "4e", 0.5, 0.1133, 0.6731]], "relaxed_in": "r²SCAN", "starting_structure": "a calculated one from the Open Quantum Materials Database"}, "values": {"mean_charges_e": {"Y": 1.59, "Zr": 1.4, "Ni": -2.83, "Cu": -1.76, "Al": 0.59}, "charges_of_unlike_sites_e": {"Al1": 0.54, "Al2": 0.62}, "mean_basin_volumes_Å3": {"Y": 15.4, "Zr": 16.1, "Ni": 25.2, "Cu": 23.0, "Al": 14.3}}, "ground_state": {"method": "r²SCAN", "program": "our DFT code", "energy_above_hull_meV_per_atom": 30, "magnetic_order": "none"}, "run_times": {"this_property": ["Our DFT code, r²SCAN single point with Bader charges (9 atoms, 540 k-points): 46 s on 4 vCPUs (AMD EPYC)."]}}